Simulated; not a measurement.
{"formula": "Cr(SO4)2Cl", "space_group": "C2/m", "property": "band gap", "method": {"name": "HSE06, without phonons or spin–orbit coupling", "program": "dft", "known_error": "In our tests HSE06 left no gap in two magnets that are measured to have one of about 1 eV or more."}, "notes": ["The calculation keeps the crystal's symmetry, so it could miss a gap that needs orbitals or charges to order, or atoms to pair.", "The remaining notes are on the crystal's structure and ground state.", "r²SCAN+U+rVV10 can choose the wrong magnetic order, or give one to a crystal that really has none."], "caution": "The crystal's structure or ground state is in some doubt; see the notes after the results.", "values": {"band_gap_eV": 0.0, "sizes_of_the_largest_moments_within_atomic_spheres_μB": {"Cr": 2.15, "Cl": 1.08, "O": 0.1}}, "structure": {"cell": {"a": 8.001, "b": 5.068, "c": 9.342, "beta": 121.91}, "sites": [["Cr", "2a", 0, 0, 0], ["S", "4i", 0.4729, 0, 0.1906], ["Cl", "2c", 0, 0, 0.5], ["O", "4i", 0.2657, 0, 0.0456], ["O", "4i", 0.4964, 0, 0.3536], ["O", "8j", 0.0725, 0.2646, 0.1708]], "relaxed_in": "r²SCAN+U+rVV10 (U = 1 eV on Cr)", "starting_structure": "a calculated one from the Alexandria database"}, "ground_state": {"method": "r²SCAN+U+rVV10", "program": "dft", "energy_above_hull_meV_per_atom": 144, "band_gap_eV": 0.0, "magnetic_order": "ferrimagnetic", "kind_of_order_is_decided_in_this_method": false}, "notes_on_the_results": {"notes": ["Neither spin has a gap at the Fermi level in HSE06.", "The remaining notes are on the crystal's structure and ground state.", "The crystal's relaxation moved far from the starting structure.", "The magnetic order is undecided, since the lowest states are too close to rank with confidence.", "In its magnetic order, a distortion shifts atoms by up to 0.02 Å, which is averaged out in the structure that is given.", "The ground state's Fermi level lies about 0.3 eV below a gap of about 0.6 eV, with 4 holes between them for every 48 atoms.", "The crystal comes out as a metal with its U, which suits insulators: a U favours moments, and an order of charges or orbitals that would open a gap can be missed."]}, "run_times": {"this_property": ["HSE06 single point with band energies, 2 runs (48 atoms, 35 k-points, bands at 9 k-points, spin-polarised): 6.0 to 9.6 min each on 32 vCPUs (Intel Xeon).", "PBEsol+U single point, 6 runs (48 atoms, 9 k-points, spin-polarised): 52 s to 2.0 min each on 4 vCPUs (Intel Xeon), summing to 8.6 min.", "PBEsol+U search for the lowest filling of the orbitals (48 atoms, 9 k-points, spin-polarised, light settings): 9.2 min on 4 vCPUs (Intel Xeon).", "Together these used 9.5 vCPU-hours."]}}